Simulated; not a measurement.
{"formula": "La2Ru2Al", "space_group": "Immm", "property": "electric field gradients and quadrupole couplings", "method": {"name": "r²SCAN", "program": "dft", "known_error": "In our tests on 74 crystals, 83 quadrupole couplings of various elements lay typically 10% from the measured ones, and within 25% four times in five, though small ones can be far off."}, "notes": ["The gradients are for atoms at rest. Vzz is the tensor's principal value of largest size. A coupling is the size of eQVzz/h, for the isotope's tabulated quadrupole moment Q (Stone, IAEA, INDC(NDS)-0833, 2021)."], "caution": "Some of these results are doubtful; see the notes after them.", "values": {"sites": {"La": {"Vzz_1e21_V_per_m2": -8.1, "asymmetry": 0.35, "isotope": "139La", "quadrupole_coupling_size_MHz": 40.4, "highest_NQR_line_MHz": 8.54}, "Ru": {"Vzz_1e21_V_per_m2": -12.9, "asymmetry": 0.55, "isotope": "101Ru", "quadrupole_coupling_size_MHz": 143, "highest_NQR_line_MHz": 40.8}, "Al": {"Vzz_1e21_V_per_m2": 4.25, "asymmetry": 0.4, "Vzz_axis": "along c", "isotope": "27Al", "quadrupole_coupling_size_MHz": 15.1, "highest_NQR_line_MHz": 4.39}}}, "structure": {"cell": {"a": 4, "b": 6.147, "c": 8.923}, "sites": [["La", "4i", 0, 0, 0.3034], ["Ru", "4g", 0, 0.2527, 0], ["Al", "2b", 0, 0.5, 0.5]], "relaxed_in": "r²SCAN", "starting_structure": "a calculated one from the Alexandria database"}, "ground_state": {"method": "r²SCAN", "program": "dft", "energy_above_hull_meV_per_atom": 76, "magnetic_order": "none"}, "notes_on_the_results": {"notes": ["By Löwdin's projections, Al's p orbital along the axis of Vzz holds 0.58 electrons, and the two across it 0.74 each on average. These counts move charge from anions to cations, so they compare only between sites with like neighbours, and to about 0.03 electron. In our tests an imbalance of under 0.2 electron followed the gradient poorly.", "At La and Ru, a coarser mesh of k-points may change the gradient by up to a quarter, or by 0.04 × 10²¹ V/m² where it is small.", "The remaining notes are on the crystal's structure and ground state.", "Another structure of this formula, one built by analogy with a form of Ce₂Ru₂Al, in space group Cmce, lies 46 meV per atom below the crystal."]}, "run_times": {"this_property": ["r²SCAN single point with electric field gradients (5 atoms, 3,600 k-points): 11 s on 16 vCPUs (Intel Xeon).", "r²SCAN single point with electric field gradients (5 atoms, 1,728 k-points): 15 s on 4 vCPUs (AMD EPYC).", "r²SCAN single point (5 atoms, 864 k-points): 11 s on 4 vCPUs (AMD EPYC).", "Together these used 4.7 vCPU-minutes."]}}